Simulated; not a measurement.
{"formula": "Ti2Nb6Pt", "space_group": "C2/m", "property": "plasma frequency and Fermi velocity", "method": {"name": "r²SCAN", "program": "The DFT code and BoltzTraP2 26.3.1", "known_error": "In our tests on 28 metals, its plasma frequencies missed the measured ones by 13% in the median and were mostly too high, most of all in the magnets Fe and FeSn, at 1.7 and 2.6 times the measured."}, "notes": ["The sums over the Fermi surface are at 300 K, without spin–orbit coupling. The plasma frequency is Drude's, unscreened. All electrons are taken to have one mean free path λ, which isn't calculated. Correlations that make electrons heavier are left out."], "caution": "Some of these results are doubtful; see the notes after them.", "values": {"plasma_frequency_eV": 3.76, "rms_fermi_velocity_1e5_m_per_s": 2.95, "resistivity_times_mean_free_path_1e-16_ohm_m2": 11.5, "lowest_plasma_frequency_eV": 3.6, "highest_plasma_frequency_eV": 3.99, "resistivity_times_mean_free_path_along_best_axis_1e-16_ohm_m2": 10.7, "resistivity_times_mean_free_path_along_worst_axis_1e-16_ohm_m2": 12.8}, "structure": {"cell": {"a": 13.469, "b": 4.692, "c": 5.35, "beta": 113.19}, "sites": [["Ti", "4i", 0.1116, 0, 0.5495], ["Nb", "4i", 0.2258, 0, 0.121], ["Nb", "4i", 0.3352, 0, 0.6657], ["Nb", "4i", 0.4472, 0, 0.2263], ["Pt", "2a", 0, 0, 0]], "relaxed_in": "r²SCAN", "starting_structure": "a calculated one from the Alexandria database"}, "ground_state": {"method": "r²SCAN", "program": "dft", "energy_above_hull_meV_per_atom": 77, "magnetic_order": "none", "kind_of_order_is_decided_in_this_method": false}, "notes_on_the_results": {"notes": ["The plasma frequency is 3.99 eV at 30° from the normal to the ab plane, 3.67 along b and 3.60 at 12° from [10−1], with a root mean square of 3.76. On their own k-mesh, these sums have 1.07 states per eV and atom at the Fermi level.", "The resistivity times λ is 10.7 × 10⁻¹⁶ Ω m² at 28° from [101], 11.1 along b and 12.8 at 21° from [10−1], with a harmonic mean of 11.5.", "A check of the slopes at some points suggests that the interpolation makes the plasma frequency about 4% too low."]}, "run_times": {"this_property": ["r²SCAN single point with band energies, 15 runs (9 atoms, 320 k-points): from 11 s (bands at 352 k-points) to 37 s (bands at 1,296 k-points) on 16 vCPUs (AMD EPYC), summing to 5.7 min.", "BoltzTraP2, band interpolation and Boltzmann transport, 4 runs (9 atoms, 7 bands): from 3 s (138 irreducible k-points) to 30 s (2,684 irreducible k-points) on 4 vCPUs (Intel Xeon), summing to 43 s.", "BoltzTraP2, band interpolation and Boltzmann transport (9 atoms, 7 bands, 7,774 irreducible k-points): 2.3 min on 32 vCPUs (Intel Xeon).", "Together these used 2.8 vCPU-hours."]}}